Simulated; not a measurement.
{"formula": "C18H18O4S2", "space_group": "C2", "property": "effective masses", "method": {"name": "r²SCAN+rVV10 without spin–orbit coupling or phonons, as the bare bands' conductivity masses, averaged over each edge's carriers at 300 K", "program": "The DFT code and BoltzTraP2 26.3.1"}, "notes": ["A carrier's mass is the harmonic mean over directions.", "The distance to the next band is the least at one k-point, among the states within 0.1 eV of the edge.", "Coordinates of k are in the reciprocal axes of the conventional cell.", "The remaining notes are on the crystal's structure and ground state.", "In a crystal of molecules, the gap in r²SCAN+rVV10 was typically 35 to 45% narrower than by G₀W₀ in our tests."], "structure": {"cell": {"a": 14.954, "b": 5.077, "c": 12.361, "beta": 121.04}, "sites": [["C", "4c", 0.0437, 0, 0.2656], ["C", "4c", 0.0586, 0.2591, 0.5274], ["C", "4c", 0.0747, 0.1845, 0.2091], ["C", "4c", 0.1171, 0.8212, 0.3498], ["C", "4c", 0.1496, 0.7259, 0.0189], ["C", "4c", 0.1776, 0.1947, 0.2355], ["C", "4c", 0.2063, 0.3886, 0.1701], ["C", "4c", 0.2195, 0.827, 0.3777], ["C", "4c", 0.2473, 0.5138, 0.6778], ["H", "4c", 0.0362, 0.9943, 0.7555], ["H", "4c", 0.0194, 0.3255, 0.1425], ["H", "4c", 0.0758, 0.2831, 0.4523], ["H", "4c", 0.0904, 0.07, 0.5738], ["H", "4c", 0.0947, 0.6753, 0.3954], ["H", "4c", 0.0838, 0.8606, 0.9763], ["H", "4c", 0.156, 0.6237, 0.9456], ["H", "4c", 0.2223, 0.8293, 0.0812], ["H", "4c", 0.227, 0.182, 0.5571], ["O", "4c", 0.1265, 0.5412, 0.0894], ["O", "4c", 0.2065, 0.908, 0.8144], ["S", "4c", 0.1173, 0.5234, 0.642]], "relaxed_in": "r²SCAN+rVV10", "starting_structure": "a measured one from the Crystallography Open Database"}, "values": {"electron_mass_mₑ": 3.1, "electron_masses_by_direction_mₑ": {"along b": 1.4, "at 8° from c": 6.0, "at 8° from the normal to the bc plane": 12}, "electron_density_of_states_mass_mₑ": 4.8, "effective_density_of_conduction_states_at_300_K_per_cm3": 2.6e+20, "conduction_bottom_at": "near k = (0.17, 0, −0.36)", "distance_to_the_next_conduction_band_eV": 0.02, "hole_mass_mₑ": 7.5, "hole_masses_by_direction_mₑ": {"along b": 4.5, "at 10° from the normal to the bc plane": 7.0, "at 10° from c": 28}, "hole_density_of_states_mass_mₑ": 7.6, "effective_density_of_valence_states_at_300_K_per_cm3": 5.2e+20, "valence_top_at": "zone-boundary point k = (0.5, 0.5, −0.5)", "distance_to_the_next_valence_band_eV": 0.28}, "ground_state": {"method": "r²SCAN+rVV10", "program": "dft", "energy_above_hull_meV_per_atom": 179, "magnetic_order": "none"}, "notes_on_the_results": {"notes": ["The remaining notes are on the crystal's structure and ground state.", "Its volume ends 8% smaller than in the measured structure from which it began. The calculation leaves out thermal and zero-point expansion."], "on_the_method": {"known_error": "We have no test on crystals of molecules or on bands as narrow as its electrons' and holes', whose masses depend strongly on the functional, and whose real carriers often hop as small polarons."}}, "run_times": {"this_property": ["r²SCAN+rVV10 single point with band energies, 6 runs (42 atoms, 30 k-points): from 8 s (bands at 1 k-point) to 44 s (bands at 320 k-points) on 16 vCPUs, summing to 2.9 min.", "BoltzTraP2, band interpolation and Boltzmann transport (42 atoms, 4 bands, 513 irreducible k-points): 4 s on 4 vCPUs (AMD EPYC).", "Together these used 46 vCPU-minutes."]}}